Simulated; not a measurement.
{"formula": "C5H8N4O3", "space_group": "P2_1", "property": "relaxed structure and formation energy", "method": {"name": "r²SCAN+rVV10", "program": "dft", "known_error": "On molecular and organic crystals with hydrogen in our tests, none with a Hubbard U, it put 14 formation energies 0.1 eV per atom below their measured enthalpies, and made volumes 5% too small, on average. Its competing phases and elements may have used any of our builds. Put on one zero, their energies agreed within 0.13 meV per atom in nine of ten, but about one magnetic run in fifty ended in another state."}, "notes": ["The hull is built from a list of measured and predicted phases of these elements, in the same method. Most of those were relaxed by a learned potential and then loosely by DFT, which in a few left the potential's cell as it was.", "The formation energy leaves out zero-point energy, which matters with so much hydrogen, and in our tests those of compounds rich in N–H bonds lay 0.06 to 0.19 eV per atom below their measured enthalpies.", "The cohesive energy is relative to free atoms, and not to free molecules.", "An organic compound can lie far above the hull and still keep, since its bonds change only over high barriers.", "The groups are judged by their atoms' distances, and leave out bonds to metals.", "A label such as C1 counts that element's sites, in the structure's order.", "The formation energy is relative to graphite, H₂ molecules, O₂ molecules and N₂ molecules.", "In a crystal of molecules, the gap in r²SCAN+rVV10 was typically 35 to 45% narrower than by G₀W₀ in our tests."], "caution": "Some of these results are doubtful; see the notes after them.", "structure": {"cell": {"a": 3.525, "b": 9.967, "c": 10.132, "beta": 93.22}, "sites": [["C", "2a", -0.0106, 0, 0.3448], ["C", "2a", 0.0779, 0.1364, 0.3458], ["C", "2a", 0.1571, 0.6556, 0.8808], ["C", "2a", 0.1792, 0.4449, 0.7692], ["C", "2a", 0.2553, 0.5205, 0.8829], ["H", "2a", 0.0538, 0.9412, 0.4327], ["H", "2a", 0.0801, 0.8294, 0.9802], ["H", "2a", 0.0646, 0.3103, 0.2322], ["H", "2a", 0.2657, 0.7007, 0.0755], ["H", "2a", 0.2502, 0.3391, 0.7695], ["H", "2a", 0.3355, 0.1487, 0.5291], ["H", "2a", 0.3876, 0.4786, 0.9723], ["H", "2a", 0.3291, 0.2974, 0.4379], ["O", "2a", 0.1236, 0.4768, 0.1868], ["O", "2a", 0.3759, 0.6616, 0.2624], ["O", "2a", 0.4606, 0.4776, 0.3737], ["N", "2a", -0.0004, 0.2089, 0.2334], ["N", "2a", 0.2194, 0.7407, 0.9835], ["N", "2a", 0.2308, 0.2028, 0.4506], ["N", "2a", 0.3204, 0.539, 0.2745]], "relaxed_in": "r²SCAN+rVV10", "before_relaxation": {"source": "a measured one from the Crystallography Open Database", "space_group": "P2_1", "cell": {"a": 3.708, "b": 9.988, "c": 10.431, "beta": 94.35}, "sites": [["C", "2a", 0.0071, 0, 0.3593], ["C", "2a", 0.1067, 0.133, 0.3537], ["C", "2a", 0.1211, 0.6428, 0.8679], ["C", "2a", 0.159, 0.4418, 0.7491], ["C", "2a", 0.2252, 0.5097, 0.8622], ["H", "2a", 0.0514, 0.951, 0.4347], ["H", "2a", 0.074, 0.8, 0.966], ["H", "2a", 0.146, 0.274, 0.239], ["H", "2a", 0.226, 0.69, 0.049], ["H", "2a", 0.2292, 0.3526, 0.7454], ["H", "2a", 0.311, 0.169, 0.5277], ["H", "2a", 0.338, 0.4675, 0.9339], ["H", "2a", 0.357, 0.276, 0.437], ["O", "2a", 0.2218, 0.463, 0.173], ["O", "2a", 0.4226, 0.6484, 0.2507], ["O", "2a", 0.4882, 0.4706, 0.3625], ["N", "2a", 0.0391, 0.199, 0.2407], ["N", "2a", 0.1733, 0.7214, 0.9722], ["N", "2a", 0.2629, 0.202, 0.4523], ["N", "2a", 0.3796, 0.5268, 0.2624]]}}, "values": {"formation_energy_eV_per_atom": -0.264, "energy_above_hull_meV_per_atom": 312, "cohesive_energy_eV_per_atom": 4.51, "band_gap_eV": 2.64, "gap_is_direct": false, "least_direct_gap_eV": 3.03, "density_g_per_cm3": 1.61, "volume_Å3_per_atom": 8.88, "magnetic_order": "none", "covalent_groups_of_non_metals_per_formula_unit": {"C5H8N3": 1, "NO3": 1}, "dimensions_of_bonding": 0, "is_polar": true, "nearest_neighbours_Å": {"H–N": 1.01, "C–H": 1.08, "O–N": 1.24, "C–N": 1.34}, "neighbours": {"C1, C4 and C5": "1 H at 1.08 Å and 2 C at 1.38 to 1.39 Å (C–C–C 118 to 122°)", "C2 and C3": "2 N at 1.34 to 1.36 Å and 1 C at 1.39 Å", "H1, H5 and H7": "1 C at 1.08 Å", "H2": "1 N at 1.01 Å, facing 1 O at 2.32 Å (N–H···O 135°)", "H3": "1 N at 1.04 Å, facing 1 O at 1.74 Å (N–H···O 165°)", "H4 and H8": "1 N at 1.01 to 1.02 Å, facing 1 O at 1.95 to 1.98 Å (N–H···O 167 to 168°)", "H6": "1 N at 1.01 Å, facing 1 O at 2.08 Å (N–H···O 156°)", "O1, O2 and O3": "1 N at 1.24 to 1.26 Å", "N1": "1 H at 1.04 Å and 2 C at 1.36 Å (C–N–C 124°)", "N2 and N3": "2 H at 1.01 to 1.02 Å (115 to 119° apart) and 1 C at 1.34 to 1.35 Å", "N4": "3 O (1 at 1.24, 1 at 1.25 and 1 at 1.26 Å)"}, "lowest_mixture_of_other_formulas": [{"formula": "NH4CH2O2N", "space_group": "Ibam", "share_of_atoms": 0.619, "formation_energy_eV_per_atom": -0.731, "structure_is_from": "the Materials Project"}, {"formula": "C", "share_of_atoms": 0.181}, {"formula": "NH4HCO3", "space_group": "Pccn", "share_of_atoms": 0.125, "formation_energy_eV_per_atom": -0.965, "structure_is_from": "the Materials Project"}, {"formula": "N2", "space_group": "P4_2/mnm", "share_of_atoms": 0.075, "formation_energy_eV_per_atom": -0.047, "structure_is_from": "the Materials Project"}], "energy_above_that_mixture_meV_per_atom": 312}, "measured": ["Measured at 295 K: a = 3.708 Å, b = 9.988 Å, c = 10.431 Å and β = 94.35° (Kristiansson, Zeitschrift für Kristallographie - New Crystal Structures 215, 138, 2000; COD 8101174). The relaxed volume is 7.7% smaller. In the measured cell, the relaxed fractional coordinates put the farthest atom 0.43 Å from its measured place.", "Measured: volume 9.63 Å³/atom (295 K, diffraction)."], "notes_on_the_results": {"notes": ["DFT reaches this structure both by itself and after a learned potential has taken the relaxation's first steps. No distortion of lower symmetry was looked for, except any that an order of spins or orbitals brings, so the crystal may be unstable against one.", "The crystal's relaxation moved far from the starting structure.", "Its volume ends 8% smaller than in the measured structure from which it began. The calculation leaves out thermal and zero-point expansion.", "The strongest bonds, judged by their lengths, form separate C₅H₈N₃ and NO₃ groups, and the shortest contact between those is H–O at 1.74 Å. Between atoms other than H it is O–N at 2.75 Å.", "Learned potentials relaxed some other structures of this formula and put them higher, and DFT didn't calculate them. The nearest is in space group P3_2, and is estimated to lie about 75 meV per atom higher.", "The relaxed crystal is itself among the listed phases, and the Materials Project or the COD lists a sample in its space group.", "No moments survive from a start with parallel spins.", "The band gap is indirect, from Γ to the zone-boundary point k = (0.5, 0.5, −0.5). The least direct gap lies at a point near k = (0.08, 0.11, −0.11). Here k is in the reciprocal axes of the conventional cell."]}, "run_times": {"relaxation_and_ground_state": ["The learned potential PET-MAD, first guess at the structure, which DFT may not use (40 atoms): 35 s on 4 vCPUs (AMD EPYC).", "r²SCAN+rVV10 single point, 2 runs (40 atoms, 24 k-points, spin-polarised): 11 to 13 s each on 16 vCPUs (AMD EPYC).", "r²SCAN+rVV10 relaxation, 4 runs (40 atoms): from 12 s (32 k-points, 2 steps) to 27 s (20 k-points, 14 steps) on 16 vCPUs (AMD EPYC), summing to 86 s.", "r²SCAN+rVV10 single point with band energies, 2 runs (40 atoms, 32 k-points): 17 s (bands at 35 k-points) and 24 s (bands at 87 k-points) on 16 vCPUs (AMD EPYC).", "Together these used 43 vCPU-minutes."]}}